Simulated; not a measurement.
{"formula": "NiAsO3", "space_group": "P1", "property": "refractive index and optical absorption", "method": {"name": "r²SCAN+U by independent particles, moved to HSE06's gap, without excitons, local fields, phonons or spin–orbit coupling", "program": "dft", "known_error": "We have no test on magnets, and in our tests on 54 other crystals with direct gaps over 1.2 eV, it missed the refractive index measured below the gap by 3% on average."}, "notes": ["In a magnet one shift for all transitions is crude, and those within an ion's own shell, which colour many such crystals, are missing.", "The onsets share the error of HSE06's gap. In our tests on 44 magnetic insulators of 3d metals, HSE06 missed the measured gap, mostly an edge of absorption, by 0.7 eV on average, and was usually too wide.", "The remaining notes are on the crystal's structure and ground state.", "In our tests on oxides of divalent Mn or Ni, the gap in r²SCAN with a U was mostly too narrow, by up to 1.8 eV.", "r²SCAN+U can choose the wrong magnetic order, or give one to a crystal that really has none."], "structure": {"cell": {"a": 4.609, "b": 5.269, "c": 5.251, "alpha": 100.73, "beta": 96.08, "gamma": 103.76}, "sites": [["Ni", "1a", 0, 0, 0], ["Ni", "1a", 0.0898, 0.3214, 0.5608], ["As", "1a", 0.4008, 0.868, 0.562], ["As", "1a", 0.6367, 0.4897, 0.1022], ["O", "1a", 0.1748, 0.7313, 0.7636], ["O", "1a", 0.2086, 1.0015, 0.3584], ["O", "1a", 0.3166, 0.2761, 0.8984], ["O", "1a", 0.446, 0.562, 0.3995], ["O", "1a", 0.7516, 0.0569, 0.6884], ["O", "1a", 0.8124, 0.2702, 0.2226]], "relaxed_in": "r²SCAN+U (U = 2.4 eV on Ni)", "starting_structure": "a calculated one from the Open Quantum Materials Database"}, "values": {"refractive_index_at_long_wavelengths": 1.95, "electronic_permittivity": 3.8, "refractive_index_at_589_nm": 2.0, "refractive_index_at_589_nm_by_polarisation": {"at 38° from c": 1.97, "at 43° from a": 2.0, "at 29° from b": 2.02}, "birefringence_at_long_wavelengths": 0.049, "birefringence_at_589_nm": 0.058, "abbe_number": 29, "onset_of_direct_absorption_at_1_per_μm_eV": 4.37, "onset_above_band_gap_eV": 0.21, "onset_of_direct_absorption_at_10_per_μm_eV": 4.44, "direct_absorption_at_589_nm_per_μm": 0, "efficiency_of_an_ideal_solar_cell_0.5_μm_thick_by_direct_absorption_percent": 0.0}, "ground_state": {"method": "r²SCAN+U", "program": "dft", "energy_above_hull_meV_per_atom": 55, "magnetic_order": "antiferromagnetic"}, "notes_on_the_results": {"notes": ["Every transition is moved up by 1.05 eV, which makes the least direct gap 4.37 eV, as in HSE06. The band gap in HSE06 is 4.17 eV, and without phonons nothing is absorbed between the two.", "The transition across r²SCAN+U's least direct gap is weak: its Kane energy 2|p|²/m is 0.29 eV, as a mean over polarisations. The first transition at that point whose mean Kane energy is 1 eV or more lies 2.64 eV higher. But absorption is strong just above that gap, so the transition across the least direct gap doesn't describe the edge.", "Some polarisation reaches 1 per μm at 4.37 eV, and at 4.46 eV all of them do, a spread of 0.08 eV. The first polarisation lies at 41° from b and the last at 33° from a, 89° apart.", "Up to 11 eV, the mean ε₂, smoothed, has peaks of 1.7 at 4.6 eV and 3.8 at 8.0 eV."]}, "run_times": {"this_property": ["HSE06 single point with band energies (20 atoms, 24 k-points, bands at 7 k-points, spin-polarised): 92 s on 16 vCPUs (Intel Xeon 6975P-C).", "r²SCAN+U single point with independent-particle optics (20 atoms, 168 k-points, 75 empty bands, spin-polarised): 15 min on 16 vCPUs (Intel Xeon 6975P-C).", "r²SCAN+U single point with independent-particle optics (20 atoms, 168 k-points, 1 k-point for the optics, 51 empty bands, spin-polarised): 17 min on 4 vCPUs (Intel Xeon Platinum 8375C).", "Together these used 5.6 vCPU-hours."]}}